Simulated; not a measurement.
{"formula": "CsDyS2", "space_group": "R-3m", "property": "band gap under pressure", "method": {"name": "r²SCAN+rVV10, from cells of slightly less and more volume with the shape and atoms relaxed, at 0 K", "program": "our DFT code", "known_error": "In our tests of r²SCAN on nine mostly stiff crystals without moments, the gap's dE/d ln V was on average 1.0 eV from the measured one and its dE/dP 7 meV per GPa, though a soft crystal's error per GPa can be many times that; none of those tests used our PAW files with 4f in the core."}, "notes": ["With 4f held in the core, the band edges are those of the other electrons, and the real crystal may have a 4f level between them.", "The remaining notes are on the crystal's structure and ground state.", "Dy is calculated as trivalent, with its 4f electrons held in the core, so their moment and levels are left out. Its PAW file is pslibrary's, regenerated with an added f projector that was set by agreement with VASP.", "The gap in r²SCAN+rVV10 is usually too narrow, but the 4f levels that are left out, above all Pr's and Tb's, can really lie inside a wide gap, and make the real one narrower still."], "values": {"gap_slope_with_pressure_meV_per_GPa": -42.5, "gap_slope_with_log_volume_eV": 2.05, "least_direct_gap_slope_with_log_volume_eV": 1.62, "hydrostatic_bulk_modulus_GPa": 48.3}, "structure": {"cell": {"a": 4.052, "c": 24.061}, "sites": [["Cs", "3a", 0, 0, 0], ["Dy", "3b", 0, 0, 0.5], ["S", "6c", 0, 0, 0.2276]], "relaxed_in": "r²SCAN+rVV10", "starting_structure": "a calculated one from the Materials Project"}, "ground_state": {"method": "r²SCAN+rVV10", "program": "our DFT code", "energy_above_hull_meV_per_atom": 0, "band_gap_eV": 2.4, "magnetic_order_without_4f_moments": "none"}, "notes_on_the_results": {"notes": ["With 2% less and more volume (steps of 0.02 in ln V), and the shape and atoms relaxed, the pressure changes by +1.01 and −0.93 GPa, which is a bulk modulus of 48.3 GPa. Each 1% of volume changes a by 0.35% and c by 0.30%.", "The r²SCAN+rVV10 gap changes by −42 meV when squeezed and by +40 meV when stretched, so dE/d ln V is 2.05 eV and dE/dP is −42.5 meV per GPa.", "The least direct gap changes by −35 meV when squeezed and by +30 meV when stretched, so its dE/d ln V is 1.62 eV and its dE/dP is −33.6 meV per GPa."]}, "run_times": {"this_property": ["Our DFT code, r²SCAN+rVV10 relaxation in a fixed cell, 5 runs (4 atoms, 392 k-points): from 9 s (1 step) to 17 s (3 steps) on 4 vCPUs (AMD EPYC), summing to 63 s.", "Our DFT code, r²SCAN+rVV10 single point with band energies, 3 runs (4 atoms, 100 k-points, bands at 39 k-points): 6 to 8 s each on 4 vCPUs (AMD EPYC), summing to 21 s.", "Together these used 5.6 vCPU-minutes."]}}